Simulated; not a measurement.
{"formula": "CaMnSi", "space_group": "P4/nmm", "property": "effective masses", "method": {"name": "r²SCAN without spin–orbit coupling or phonons, as the bare bands' conductivity masses, averaged over each edge's carriers at 300 K", "program": "The DFT code and BoltzTraP2 26.3.1", "known_error": "We have no test on magnets, whose masses depend strongly on the functional."}, "notes": ["A carrier's mass is the harmonic mean over directions.", "The distance to the next band is the least at one k-point, among the states within 0.1 eV of the edge.", "The moments are held in their order, which a real crystal may have lost at 300 K. Another order, even of nearly the same energy, can halve or double a heavy mass.", "The remaining notes are on the crystal's structure and ground state.", "r²SCAN can choose the wrong magnetic order, or give one to a crystal that really has none."], "caution": "Some of these results are doubtful; see the notes after them.", "structure": {"origin_choice": 2, "cell": {"a": 4.198, "c": 7.062}, "sites": [["Ca", "2c", 0.25, 0.25, 0.3326], ["Mn", "2a", 0.75, 0.25, 0], ["Si", "2c", 0.25, 0.25, 0.7908]], "relaxed_in": "r²SCAN", "starting_structure": "a measured one from the Crystallography Open Database"}, "values": {"electron_mass_mₑ": 0.61, "electron_masses_by_direction_mₑ": {"in the ab plane": 0.44, "along c": 2.8}, "electron_density_of_states_mass_mₑ": 0.78, "effective_density_of_conduction_states_at_300_K_per_cm3": 1.7e+19, "distance_to_the_next_conduction_band_of_its_spin_eV": 0.0, "hole_mass_mₑ": 0.37, "hole_masses_by_direction_mₑ": {"in the ab plane": 0.25, "along c": 10}, "hole_density_of_states_mass_mₑ": 1.3, "effective_density_of_valence_states_at_300_K_per_cm3": 3.7e+19, "distance_to_the_next_valence_band_of_its_spin_eV": 0.0}, "ground_state": {"method": "r²SCAN", "program": "dft", "energy_above_hull_meV_per_atom": 0, "magnetic_order": "antiferromagnetic"}, "notes_on_the_results": {"notes": ["Two bands of one spin meet at the valence top.", "The gap of these bands, 0.12 eV, is well under HSE06's, 0.44, but HSE06 can overstate the gaps of such compounds, so either may be the nearer.", "The real crystal may be a metal, without these band edges.", "The magnetic cell is twice as large as the crystal's primitive cell. That folds the bands, so the next band can be the same one, brought from another wavevector.", "The remaining notes are on the crystal's structure and ground state.", "Calculated moments can open a gap as narrow as this crystal's in one that is really a metal, as r²SCAN's do in TaSe₂, though a real gap may also be wider."]}, "run_times": {"this_property": ["r²SCAN single point with band energies, 6 runs (12 atoms, 243 k-points, spin-polarised): from 9 s (bands at 30 k-points) to 43 s (bands at 320 k-points) on 16 vCPUs, summing to 2.8 min.", "r²SCAN single point with band energies (12 atoms, 243 k-points, bands at 1 k-point, spin-polarised): 16 s on 4 vCPUs (AMD EPYC).", "BoltzTraP2, band interpolation and Boltzmann transport (12 atoms, 18 bands, 626 irreducible k-points): 16 s on 4 vCPUs (AMD EPYC).", "Together these used 46 vCPU-minutes."]}}